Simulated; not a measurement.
{"title": "Diffusion of Al through W₂C, by W vacancies", "series": ["Al in conducting carbides, on a metal's site", "Guests in W₂C, on the W site"], "method": "Plane-wave PAW DFT in our DFT code, in a neutral periodic cell of the ideal crystal, of fixed size, at 0 K, with no zero-point energy or spin–orbit coupling. The learned potential PET-OMat-S 1.0 proposed starting structures, and gives none of the values. r²SCAN relaxed them with quicker settings: a 2×2×2 k-mesh, a smearing of 0.2 eV, coarser grids, larger cores for a host's late metals, and plane waves that fade out around 390 eV. r²SCAN's energies are single points at those structures, on a 6×6×6 mesh (interpolated from a coarser one) with that cutoff at 390 eV and a search for lower electronic and magnetic states, and are extrapolated from a smearing of 0.1 eV to none. PBEsol, RPBE and optB86b-vdW gave single points on the coarse mesh, with spin only where r²SCAN has moments and with those structures stretched to each one's own lattice, and take r²SCAN's correction for the mesh. HSE06 did likewise at r²SCAN's lattice, for r²SCAN's lowest form and highest saddle alone, though a hybrid on so coarse a mesh is unreliable in a conductor.", "search": "The potential found 27 forms and tried 129 paths between them. r²SCAN then made 20 relaxations, screened the saddles that could matter by single points, and made 17 climbing-image elastic bands, from bent starts. No saddle's vibrations were calculated. The search allows one vacancy, within 5.3 Å of the guest, and at most one host atom on a wrong site, so it leaves out clusters of vacancies. This is diffusion through the perfect lattice, while in a real film grain boundaries are often much faster.", "definitions": "The migration barrier is the highest saddle of the lowest path found on which the guest can travel without end, over the defect's lowest form. The pair has to travel as a whole, so the vacancy must also get round the guest, or leave it and come back. A binding energy is positive where the two attract. The activation energies are the highest saddle over the lone guest on its site, with and without the cost of making the vacancy, and hold at low temperature while few guests are paired. But where a vacancy costs less than the binding energy, most guests on these sites are paired in equilibrium, so the one with equilibrium vacancies counts from the pair, and equals the migration barrier. Clusters aren't allowed for. A guest that prefers another sort of site has to pay that difference too. A removed host atom goes to a reservoir at either of two limits. Each is where the host meets that pure element (body-centred cubic W; diamond) or, if that comes first, where the other element's vacancies cost nothing. Each method has its own limits, which are named as in r²SCAN. These are outer bounds, which ignore antisites, the host's other compounds and any that the guest would form. A relaxation volume is by how much the defect would swell the crystal at a fixed shape (which the bulk modulus also assumes), and directions are on the conventional cell's three axes.", "known_errors": "Against measurements, the main method's activation energies with equilibrium vacancies, taken at a pure element's chemical potential or midway between the two and not at these records' narrower limits, were 51% off on average (2.25 eV, and at worst 101% too high, for Mo in MoSi₂) for 10 cases in TiC, ZrC, NbC, NiAl, MoSi₂, TiSi₂, CoSi₂ and TiN, and 9 were too high. That misses our mark for the values. The other functionals erred alike. The cell's size and the search's limits explain a part. The rest, which wasn't tested, is probably that real samples are off stoichiometry, and diffuse by clusters of defects or along boundaries. So diffusion in a real film may be many decades faster. The barrier wasn't checked apart from the other terms. In tests, a final mesh 1.6 times as dense moved 9 barriers by 0.01 eV on average (0.4% of their size, and 0.03 eV at most), and 21 vacancies' formation energies by 0.03 eV on average (1.4% of their size, and 0.13 eV at most). Cells of twice the size moved 14 barriers by 0.09 eV on average (3.0% of their size, and 0.39 eV at most), and 12 vacancies' formation energies by 0.07 eV on average (2.3% of their size, and 0.29 eV at most). VASP in our DFT code's place moved 7 barriers by 0.01 eV on average (0.3% of their size, and 0.02 eV at most), and 4 vacancies' formation energies by 0.01 eV on average (0.3% of their size, and 0.02 eV at most). The search can miss a lower path or form. Of 53 routes that a test searched again, twice as hard and with other potentials, 4 ended with a saddle or a resting form over 0.1 eV lower, and 2 with one that much higher, by up to 23% of the barrier. Binding energies are less sure in proportion. The denser mesh moved 7 of them by 0.03 eV on average (9% of their size, and 0.06 eV at most), and the larger cells moved 10 by 0.04 eV (10%, and 0.14 eV at most).", "host": {"name": "W₂C", "structure": "ε-Fe₂N type, a hexagonal metal with half its octahedral holes filled", "space_group": "P-31m (162)", "r²SCAN lattice constants, Å": [5.226, 5.226, 4.745], "r²SCAN bulk modulus, GPa": 352, "supercell": "108 sites, at least 11.48 Å from their images", "formation energy, eV per atom": {"r²SCAN": -0.03, "PBEsol": -0.08, "RPBE": -0.05, "optB86b-vdW": -0.07}, "r²SCAN mean Bader charges, e": {"W": 0.89, "C": -1.78}, "r²SCAN chemical potentials, in eV from the pure elements'": {"W-rich": {"W": 0.0, "C": -0.08}, "C-rich": {"W": -0.04, "C": 0.0}}}, "values": {"migration barrier, eV": {"r²SCAN": 2.73, "PBEsol": 2.75, "RPBE": 2.69, "optB86b-vdW": 2.64, "HSE06": 2.93}, "vacancy's formation energy, eV": {"against pure W": {"r²SCAN": 1.42, "PBEsol": 1.89, "RPBE": 1.39, "optB86b-vdW": 1.73}, "W-rich": {"r²SCAN": 1.42, "PBEsol": 1.87, "RPBE": 1.37, "optB86b-vdW": 1.7}, "C-rich": {"r²SCAN": 1.38, "PBEsol": 1.76, "RPBE": 1.31, "optB86b-vdW": 1.63}}, "activation energy with equilibrium vacancies, eV": {"W-rich": {"r²SCAN": 4.08, "PBEsol": 4.56, "RPBE": 4.0, "optB86b-vdW": 4.28}, "C-rich": {"r²SCAN": 4.04, "PBEsol": 4.45, "RPBE": 3.95, "optB86b-vdW": 4.21}}, "binding energy of the lowest pair, eV": {"r²SCAN": 0.07, "PBEsol": 0.06, "RPBE": 0.06, "optB86b-vdW": 0.06}, "activation energy at a fixed concentration of vacancies, eV": {"r²SCAN": 2.66, "PBEsol": 2.69, "RPBE": 2.64, "optB86b-vdW": 2.58}, "r²SCAN binding energy of a pair 5.23 Å apart, eV": -0.01, "the path's highest hop that moves the guest": {"in which": "the guest moves 3.13 Å", "its top over the lowest pair, eV": {"r²SCAN": 1.06, "PBEsol": 1.1, "RPBE": 1.05, "optB86b-vdW": 1.02}}, "directions": "That barrier is for travel along [0 0 1] or any equivalent. A vacancy that goes further than 5.3 Å from the guest wasn't tried, and might open more directions at that barrier.", "migration barrier in all three dimensions (an upper bound), eV": {"r²SCAN": 3.17, "PBEsol": 3.15, "RPBE": 3.17, "optB86b-vdW": 3.01}, "agreement": "r²SCAN, PBEsol, RPBE and optB86b-vdW put the migration barrier from 2.64 to 2.75 eV, a spread of 4% of r²SCAN's value."}, "rates": {"about": "Each is log₁₀ of a rate in s⁻¹, as ν exp(−E/kT) with that functional's energy. ν is 4.9 THz, the frequency in a sine-shaped well of the limiting hop's r²SCAN height, length and mass. That leaves out the entropy and the number of equivalent hops, which can add two or more decades, and an error of 0.1 eV is 0.75 decades at 400 °C.", "one pair's passages over the highest saddle": {"100 °C": {"r²SCAN": -24.1, "PBEsol": -24.4, "RPBE": -23.7, "optB86b-vdW": -22.9}, "400 °C": {"r²SCAN": -7.7, "PBEsol": -7.9, "RPBE": -7.5, "optB86b-vdW": -7.1}, "800 °C": {"r²SCAN": -0.1, "PBEsol": -0.2, "RPBE": 0.0, "optB86b-vdW": 0.3}}}, "the lowest form, in r²SCAN": {"form": "The guest is on a site of W, 0.12 Å from its centre. Empty site: W (4.3 Å from the guest).", "guest's nearest atoms' distances, Å": {"C": [2.1, 2.1, 2.1]}, "guest's Bader charge, e": 2.2, "guest's Bader volume, Å³": 5.0, "guest's moment, μB": 0.0, "relaxation volume, Å³": -5.1, "atoms around the guest (x y z from it, Å)": "C 1.68 -0.06 -1.26; C -0.90 1.43 -1.26; C -0.93 -1.60 1.00; W 0.85 1.47 2.26; W 0.79 -1.57 2.23; W -1.75 -0.10 2.23; W 2.59 1.43 -0.09; W -0.05 2.96 -0.09; W 0.85 1.47 -2.47; W 2.60 -1.57 -0.12; W -2.66 1.47 -0.12; W 0.88 -1.53 -2.53; W -1.77 0.00 -2.53; W -0.04 -3.20 -0.06; W -2.76 -1.63 -0.06"}, "the highest saddle, in r²SCAN": {"on a hop in which": "an atom of W moves 1.64 Å", "that atom's nearest atoms' distances, Å": {"C": [2.07, 2.09, 2.37, 2.63], "Al": [2.63], "W": [2.68]}, "guest's nearest atoms' distances, Å": {"C": [2.05, 2.12, 2.17], "W": [2.63]}, "guest's Bader charge, e": 2.23, "guest's Bader volume, Å³": 4.5, "guest's moment, μB": 0.0, "relaxation volume, Å³": -5.4, "atoms around the guest (x y z from it, Å)": "C 1.54 -0.20 -1.34; C -1.09 1.19 -1.37; C -1.08 -1.69 0.82; W -2.06 -1.32 -0.96; W 0.68 1.36 2.20; W 2.44 1.33 -0.17; W 0.61 -1.70 2.16; W -0.23 2.82 -0.17; W -1.96 -0.25 2.09; W 0.69 1.36 -2.50; W 2.46 -1.72 -0.19; W 0.58 -1.64 -2.48; W -2.87 1.38 -0.31; W -0.15 -3.33 -0.11; C 1.54 2.86 0.98"}, "path": {"about": "Energies here are r²SCAN's with the quicker settings, over form A, which is the lowest with the final ones. These hops can be repeated without end, and each round advances the guest by 4.75 Å along [0 0 1] on average.", "forms": {"A": {"energy, eV": 0.0, "form": "The guest is on a site of W, 0.12 Å from its centre. Empty site: W (4.3 Å from the guest)."}, "B": {"energy, eV": 0.09, "form": "The guest is on a site of W, 0.17 Å from its centre. Empty site: W (4.9 Å from the guest)."}, "C": {"energy, eV": 0.27, "form": "The guest is on a site of W, 0.2 Å from its centre. Empty site: W (3.0 Å from the guest)."}, "D": {"energy, eV": 2.43, "form": "The guest is on a site of W, 0.42 Å from its centre. Empty or shared sites: W (3.3 Å from the guest), W (3.4 Å from the guest). An atom of W (2.5 Å from the guest) lies off the sites, 2.1 Å from an atom of C."}, "E": {"energy, eV": 0.1, "form": "The guest is on a site of W, 0.1 Å from its centre. Empty site: W (3.0 Å from the guest)."}, "F": {"energy, eV": 0.22, "form": "The guest is on a site of W, 0.29 Å from its centre. Empty site: W (2.7 Å from the guest)."}, "G": {"energy, eV": 0.17, "form": "The guest lies off the sites, 1.48 Å from the nearest. Empty sites: W (1.5 Å from the guest), W (1.6 Å from the guest)."}}, "hops": [{"from": "B", "to": "C", "in which": "an atom of W moves 2.78 Å", "top, eV": 2.33}, {"from": "C", "to": "D", "in which": "an atom of W moves 1.64 Å", "top, eV": 2.71}, {"from": "D", "to": "E", "in which": "an atom of W moves 1.69 Å", "top, eV": 2.52}, {"from": "E", "to": "F", "in which": "an atom of W moves 2.77 Å", "top, eV": 2.36}, {"from": "F", "to": "G", "in which": "the guest moves 1.3 Å", "top, eV": 0.25}, {"from": "G", "to": "F", "in which": "the guest moves 1.3 Å", "top, eV": 0.25}, {"from": "F", "to": "E", "in which": "an atom of W moves 2.77 Å", "top, eV": 2.36}, {"from": "E", "to": "D", "in which": "an atom of W moves 1.69 Å", "top, eV": 2.52}, {"from": "D", "to": "C", "in which": "an atom of W moves 1.64 Å", "top, eV": 2.71}, {"from": "C", "to": "C", "in which": "the guest moves 3.13 Å", "top, eV": 1.07}, {"from": "C", "to": "B", "in which": "an atom of W moves 2.78 Å", "top, eV": 2.33}]}, "run_times": ["r²SCAN relaxation of the perfect supercell, in our DFT code (108 atoms): 67 s on 16 vCPUs (AMD EPYC).", "r²SCAN single points at the full cutoff, on the fine mesh with a search for lower electronic states, and on the coarse mesh, in our DFT code, 9 runs (107 to 108 atoms): 340 to 587 s each on 32 vCPUs (AMD EPYC, Intel Xeon).", "single points in PBEsol, RPBE, optB86b-vdW, in our DFT code, 4 runs (107 to 108 atoms): 149 to 1,047 s each on 8 vCPUs (AMD EPYC, Intel Xeon).", "relaxations of a reference crystal or molecule in each functional, in our DFT code, 8 runs (1 to 9 atoms): 4 to 70 s each on 8 vCPUs (AMD EPYC).", "a search for forms and paths with the learned potential PET-OMat-S 1.0, which only proposes structures (107 atoms): 1,844 s on 8 vCPUs (AMD EPYC).", "a stretch of the search for the lowest path, which is many r²SCAN relaxations and elastic bands, in our DFT code, 3 runs (107 atoms): 2,265 to 3,004 s each on 16 vCPUs (AMD EPYC, Intel Xeon).", "single points in HSE06, in our DFT code (107 atoms): 38 s on one H200.", "a search for single sites' forms with the learned potential PET-OMat-S 1.0, which only proposes structures, 2 runs (107 to 108 atoms): 53 to 412 s each on 4 vCPUs (AMD EPYC, Intel Xeon).", "r²SCAN relaxations of one site, in our DFT code, 2 runs (107 to 108 atoms): 102 to 577 s each on 8 vCPUs (AMD EPYC)."]}